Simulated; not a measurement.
{"formula": "LaPdGaGe2", "space_group": "I-4m2", "property": "relaxed structure and formation energy", "method": {"name": "r²SCAN", "program": "dft", "known_error": "On alloys and other crystals with few anions or none in our tests, it missed measured formation enthalpies by 0.05 eV per atom and volumes by 1.5% on average. Its competing phases and elements may have used any of our builds. Put on one zero, their energies agreed within 0.13 meV per atom in nine of ten, but about one magnetic run in fifty ended in another state."}, "notes": ["A learned potential took the relaxation's first steps, and DFT finished it. No distortion of lower symmetry was looked for, except any that an order of spins or orbitals brings, so the crystal may be unstable against one.", "The hull is built from a list of measured and predicted phases of these elements, in the same method. Most of those were relaxed by a learned potential and then loosely by DFT, which in a few left the potential's cell as it was.", "In our tests the cohesive energies of 22 transition metals missed by 0.4 eV per atom on average, and a compound carries its elements' errors in proportion.", "The states at the Fermi level are averaged over about 0.1 eV.", "Our list of phases has no other structure of this formula, so none was compared."], "structure": {"cell": {"a": 4.398, "c": 10.295}, "sites": [["La", "2a", 0, 0, 0], ["Pd", "2c", 0, 0.5, 0.25], ["Ga", "2d", 0, 0.5, 0.75], ["Ge", "4e", 0, 0, 0.3788]], "relaxed_in": "r²SCAN", "before_relaxation": {"source": "a calculated one from the Alexandria database", "space_group": "I-4m2", "cell": {"a": 4.421, "c": 10.405}, "sites": [["La", "2a", 0, 0, 0], ["Pd", "2c", 0, 0.5, 0.25], ["Ga", "2d", 0, 0.5, 0.75], ["Ge", "4e", 0, 0, 0.3791]]}}, "values": {"formation_energy_eV_per_atom": -0.689, "energy_above_hull_meV_per_atom": 55, "cohesive_energy_eV_per_atom": 4.42, "band_gap_eV": 0.0, "states_at_fermi_level_per_eV_per_atom": 0.22, "unenhanced_sommerfeld_coefficient_mJ_per_K2_per_mol_of_atoms": 0.52, "density_g_per_cm3": 7.68, "volume_Å3_per_atom": 19.91, "magnetic_order": "none", "dimensions_of_bonding": 3, "is_polar": false, "nearest_neighbours_Å": {"Ge–Ge": 2.5, "Ga–Ge": 2.57, "Pd–Ge": 2.57, "La–Ge": 3.35}, "neighbours": {"La": "8 Ge at 3.35 Å, 4 Pd at 3.39 Å and 4 Ga at 3.39 Å [2 more Ge at 3.90 Å]", "Pd": "4 Ge at 2.57 Å, 4 Ga at 3.11 Å and 4 La at 3.39 Å", "Ga": "4 Ge at 2.57 Å, 4 Pd at 3.11 Å and 4 La at 3.39 Å", "Ge": "1 Ge at 2.50 Å, 2 Pd at 2.57 Å, 2 Ga at 2.57 Å and 4 La at 3.35 Å [1 more La at 3.90 Å]"}, "lowest_mixture_of_other_formulas": [{"formula": "LaPdGe2", "space_group": "Cmcm", "share_of_atoms": 0.667, "formation_energy_eV_per_atom": -0.885, "structure_is_by_analogy": true}, {"formula": "LaPdGa6", "space_group": "P4/mmm", "share_of_atoms": 0.267, "formation_energy_eV_per_atom": -0.581, "structure_is_from": "the Materials Project"}, {"formula": "Ge", "share_of_atoms": 0.067}], "energy_above_that_mixture_meV_per_atom": 55}, "notes_on_the_results": {"notes": ["The formation energy is relative to double hcp La, fcc Pd (ferromagnetic in r²SCAN, unlike the real metal; the moments lower that metal by about 10 meV per Pd atom), α-Ga and diamond Ge.", "No lower state came from starting with parallel or opposed spins.", "Its electrons could fill whole bands, but these overlap the next by at least 1.36 eV."]}, "run_times": {"relaxation_and_ground_state": ["The learned potential PET-MAD, first guess at the structure, which DFT may not use (5 atoms): 15 s on 4 vCPUs (AMD EPYC).", "r²SCAN single point, 11 runs: from 7 s (5 atoms, 392 k-points, light settings) to 33 s (10 atoms, 216 k-points, spin-polarised, light settings) on 4 vCPUs (AMD EPYC), summing to 2.5 min.", "r²SCAN single point (10 atoms, 256 k-points, spin-polarised, light settings): 19 s on 16 vCPUs (AMD EPYC).", "r²SCAN relaxation (5 atoms, 400 k-points, 7 steps): 23 s on 4 vCPUs (AMD EPYC).", "r²SCAN single point with band energies (5 atoms, 512 k-points, bands at 199 k-points): 26 s on 4 vCPUs (AMD EPYC).", "Together these used 19 vCPU-minutes."]}}